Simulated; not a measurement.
{"formula": "RbPbMn2Cl8", "space_group": "P-3", "property": "Bader charges", "method": {"name": "r²SCAN+U+rVV10 (U = 1.7 eV on Mn), with Bader's analysis of the density", "program": "our DFT code", "known_error": "In our tests on over 100 crystals, our DFT code's and VASP's mean charges of an element differed by 0.01 e in the median, and by about 0.3 e at most, in perchlorates, where our DFT code's match a calculation with all the electrons."}, "notes": ["Sites are numbered by element in the order of the structure's list, and are given only where an element's atoms differ by 0.05 e or more.", "A Bader charge is not an oxidation state: in a salt it's usually smaller, and in an alloy it also counts how the atoms share the space.", "Our own script averages the atoms' charges, and gives any maximum of the density on a bond between two like atoms of a non-metal or metalloid to those atoms.", "The values leave out spin–orbit coupling.", "The remaining notes are on the crystal's structure and ground state.", "In our tests on five chlorides and bromides, the gap in r²SCAN with a U was up to 1.5 eV too narrow.", "r²SCAN+U+rVV10 can choose the wrong magnetic order, or give one to a crystal that really has none."], "values": {"mean_charges_e": {"Rb": 0.9, "Pb": 1.45, "Mn": 1.43, "Cl": -0.65}, "charges_of_unlike_sites_e": {"Cl1": -0.7, "Cl2": -0.63}, "mean_basin_volumes_Å3": {"Rb": 30.4, "Pb": 20.9, "Mn": 13.7, "Cl": 32.4}}, "structure": {"cell": {"a": 6.458, "c": 9.37}, "sites": [["Rb", "1a", 0, 0, 0], ["Pb", "1b", 0, 0, 0.5], ["Mn", "2d", "1/3", "2/3", 0.2419], ["Cl", "2d", "1/3", "2/3", -0.0012], ["Cl", "6g", -0.0186, 0.3235, 0.3194]], "relaxed_in": "r²SCAN+U+rVV10 (U = 1.7 eV on Mn)", "starting_structure": "a calculated one from the Alexandria database"}, "ground_state": {"method": "r²SCAN+U+rVV10", "program": "our DFT code", "energy_above_hull_meV_per_atom": 123, "magnetic_order": "ferromagnetic"}, "run_times": {"this_property": ["Our DFT code, r²SCAN+U+rVV10 single point with Bader charges (12 atoms, 150 k-points, spin-polarised): 34 s on 16 vCPUs (Intel Xeon)."]}}